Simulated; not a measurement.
{"formula": "InTiSe2", "space_group": "R3m", "property": "orbital make-up of the electronic states", "method": {"name": "r²SCAN, with Löwdin's projections of the states", "program": "our DFT code", "known_error": "In our tests on 61 crystals, our DFT code and VASP agreed within 0.05 eV on a centre and 1 point on a share nine times in ten, but another choice of orbitals often changes a share by 10 to 60% of itself, and typically moves a centre by 0.1 eV, or by 0.3 for an early metal's d and 0.7 for a metal's p."}, "notes": ["Our DFT code projects the states on free atoms' orbitals, made orthogonal by Löwdin's method, and our own script averages over energy, so counts and shares are approximate.", "A shell's centre is the mean energy of the middle 80% of its filled states, over all its element's atoms, and its marks are the means around their 10% and 90% points. Its count includes its share of the bonds, so a formally empty shell has one too.", "Energies are from the Fermi level, and states are counted down to −17 eV. A shell may have gaps between its marks, so its centre is a mean and needn't be a level. Weight in a distant band can pull a mark far out, and the centre too.", "Densities of states are of both spins, and are converged to about 5%, except beside narrow peaks and in dips. Those at the Fermi level are averaged over about 0.1 eV, so beside a steep edge they take in its tail.", "The rest of the states lies in shells that aren't named, such as most elements' outer s, or in no orbital, as between the atoms. Most metals' empty p shells aren't projected on, so their neighbours' counts and shares take in part of that weight.", "These states are calculated without spin–orbit coupling, which would split In 5p and Se 4p."], "structure": {"cell": {"a": 3.553, "c": 25.683}, "sites": [["In", "3a", 0, 0, 0], ["Ti", "3a", 0, 0, 0.1636], ["Se", "3a", 0, 0, 0.5567], ["Se", "3a", 0, 0, 0.7702]], "relaxed_in": "r²SCAN", "starting_structure": "a calculated one from the Alexandria database"}, "values": {"filled_shells": {"In 5s": {"electrons_per_atom": 1.6, "centre_eV": -4.22, "lower_mark_eV": -6.9, "upper_mark_eV": -2.1}, "In 5p": {"electrons_per_atom": 1.3, "centre_eV": null, "lower_mark_eV": null, "upper_mark_eV": -0.2}, "Ti 3d": {"electrons_per_atom": 2.8, "centre_eV": -3.0, "lower_mark_eV": null, "upper_mark_eV": -0.3}, "Se 4p": {"electrons_per_atom": 4.5, "centre_eV": -3.62, "lower_mark_eV": -5.5, "upper_mark_eV": -1.9}}, "states_at_the_fermi_level_per_eV_per_atom": 0.58, "mean_states_per_eV_per_atom_in_ranges_from_the_fermi_level": {"−1.5 to 0 eV": 0.24, "−0.3 to 0 eV": 0.48, "0 to 0.3 eV": 0.76, "0 to 1.5 eV": 1.0}, "shares_at_the_fermi_level_percent": {"Ti 3d": 59, "In 5p": 24, "Se 4p": 9, "In 5s": 4, "the rest": 5}, "states_at_the_fermi_level_per_eV_per_atom_of_its_element": {"In 5s": 0.086, "In 5p": 0.55, "Ti 3d": 1.36, "Se 4p": 0.1}}, "ground_state": {"method": "r²SCAN", "program": "our DFT code", "energy_above_hull_meV_per_atom": 61, "magnetic_order": "none"}, "notes_on_the_results": {"notes": ["Part of In 5p lies far down, among the s bands, which pull its lower mark down to −10.9 eV, and can pull its centre too, which comes out at −3.87 eV, so neither is given as a value.", "Part of Ti 3d lies far down, among the s bands, which pull its lower mark down to −7.3 eV, so that isn't given as a value.", "Within 1.5 eV of the Fermi level the density of states, per eV and atom and averaged over about 0.1 eV, is highest (1.70) at +1.15 eV. Within 1.5 eV of the Fermi level it is lowest (0.11) at −1.00 eV."]}, "run_times": {"this_property": ["Our DFT code, r²SCAN single point with density of states (4 atoms, 12×12×12 k-mesh, 21×21×21 k-mesh for the density of states): 45 s on 16 vCPUs (Intel Xeon)."]}}